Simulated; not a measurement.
{"formula": "Cu2In2Te3S", "space_group": "C2", "property": "Bader charges", "method": {"name": "r²SCAN+rVV10, with Bader's analysis of the density", "program": "our DFT code", "known_error": "In our tests on over 100 crystals, our DFT code's and VASP's mean charges of an element differed by 0.01 e in the median, and by about 0.3 e at most, in perchlorates, where our DFT code's match a calculation with all the electrons."}, "notes": ["A Bader charge is not an oxidation state: in a salt it's usually smaller, and in an alloy it also counts how the atoms share the space.", "Our own script averages the atoms' charges, and gives any maximum of the density on a bond between two like atoms of a non-metal or metalloid to those atoms.", "The values leave out spin–orbit coupling.", "The remaining notes are on the crystal's structure and ground state.", "The ground state's two gaps alone don't show whether spin–orbit coupling has inverted the bands.", "r²SCAN+rVV10 puts Cu's and Ag's filled d levels too high, so such a compound's gap is typically 0.6 to 1.1 eV too narrow, and can close.", "With spin–orbit coupling a gap in r²SCAN+rVV10 is usually too narrow, unless the bands are inverted, so it needn't be nearer the real one than the gap without."], "values": {"mean_charges_e": {"Cu": 0.31, "In": 0.91, "Te": -0.51, "S": -0.9}, "mean_basin_volumes_Å3": {"Cu": 16.3, "In": 23.0, "Te": 37.8, "S": 26.8}}, "structure": {"cell": {"a": 13.473, "b": 6.014, "c": 6.04, "beta": 116.6}, "sites": [["Cu", "4c", 0.1131, 0, 0.8351], ["In", "4c", 0.1203, 0.4564, 0.3844], ["Te", "2a", 0, 0.759, 0], ["Te", "4c", 0.2492, 0.7257, 0.7884], ["S", "2b", 0, 0.2036, 0.5]], "relaxed_in": "r²SCAN+rVV10", "starting_structure": "a calculated one from the Open Quantum Materials Database"}, "ground_state": {"method": "r²SCAN+rVV10", "program": "our DFT code", "energy_above_hull_meV_per_atom": 20, "magnetic_order": "none"}, "run_times": {"this_property": ["Our DFT code, r²SCAN+rVV10 single point with Bader charges (8 atoms, 200 k-points): 39 s on 4 vCPUs (AMD EPYC)."]}}